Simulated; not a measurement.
{"formula": "Nb5S2", "space_group": "I4/mmm", "property": "plasma frequency and Fermi velocity", "method": {"name": "r²SCAN+rVV10", "program": "The DFT code and BoltzTraP2 26.3.1", "known_error": "In our tests on 28 metals, its plasma frequencies missed the measured ones by 13% in the median and were mostly too high, most of all in the magnets Fe and FeSn, at 1.7 and 2.6 times the measured."}, "notes": ["BoltzTraP2 interpolated the bands from 1003 irreducible k-points. The sums over the Fermi surface are at 300 K, without spin–orbit coupling. The plasma frequency is Drude's, unscreened. All electrons are taken to have one mean free path λ, which isn't calculated. Correlations that make electrons heavier are left out."], "caution": "The crystal's structure or ground state is in some doubt; see the notes after the results.", "structure": {"cell": {"a": 3.316, "c": 21.82}, "sites": [["Nb", "2a", 0, 0, 0], ["Nb", "4e", 0, 0, 0.1549], ["Nb", "4e", 0, 0, 0.4259], ["S", "4e", 0, 0, 0.3027]], "relaxed_in": "r²SCAN+rVV10", "starting_structure": "a calculated one, made by putting other elements into a structure from the Materials Project or the Crystallography Open Database and relaxing it with the learned potential PET-OMat"}, "values": {"plasma_frequency_eV": 3.85, "rms_fermi_velocity_1e5_m_per_s": 3.67, "resistivity_times_mean_free_path_1e-16_ohm_m2": 15.6, "lowest_plasma_frequency_eV": 2.75, "highest_plasma_frequency_eV": 4.3, "resistivity_times_mean_free_path_along_best_axis_1e-16_ohm_m2": 12.8, "resistivity_times_mean_free_path_along_worst_axis_1e-16_ohm_m2": 27.9}, "ground_state": {"method": "r²SCAN+rVV10", "program": "dft", "energy_above_hull_meV_per_atom": 48, "magnetic_order": "none"}, "notes_on_the_results": {"notes": ["The plasma frequency is 4.30 eV in the ab plane and 2.75 along c, with a root mean square of 3.85. On their own k-mesh, these sums have 0.72 states per eV and atom at the Fermi level.", "The resistivity times λ is 12.8 × 10⁻¹⁶ Ω m² in the ab plane and 27.9 along c, with a harmonic mean of 15.6.", "The remaining notes are on the crystal's structure and ground state.", "The crystal's strongest bonds, judged by their lengths, formed layers before its relaxation, and now form a three-dimensional network."]}, "run_times": {"this_property": ["r²SCAN+rVV10 single point with band energies (7 atoms, 400 k-points, bands at 72 k-points): 12 s on 4 vCPUs (AMD EPYC).", "r²SCAN+rVV10 single point with band energies, 6 runs (7 atoms, 400 k-points): from 8 s (bands at 320 k-points) to 16 s (bands at 1,003 k-points) on 16 vCPUs (AMD EPYC), summing to 63 s.", "BoltzTraP2, band interpolation and Boltzmann transport, 4 runs (7 atoms, 7 bands): from 3 s (157 irreducible k-points) to 12 s (1,003 irreducible k-points) on 4 vCPUs (AMD EPYC), summing to 25 s.", "Together these used 19 vCPU-minutes."]}}